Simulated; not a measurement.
{"formula": "BaPtAs", "space_group": "P2_13", "property": "vacancy", "of": {"defect": "Ba vacancy", "charge": 0}, "method": {"name": "r²SCAN+rVV10 supercell, relaxed in a fixed cell", "program": "dft", "known_error": "In 25 pure metals the vacancy's energy was 0.3 eV from the measured one on average and up to 1.1 eV off; no alloy or metallic compound was checked, and of magnetic compounds only two oxides, whose O vacancies were 0.3 and 0.9 eV too high."}, "notes": ["It is in a supercell of 48 atoms that repeats every 11.7 Å.", "In the compound the chemical potential of Ba is at most its element's, and wherever it is lower, the vacancy costs less by as much.", "The values leave out spin–orbit coupling."], "caution": "The crystal's structure or ground state is in some doubt; see the notes after the results.", "structure": {"cell": {"a": 6.728}, "sites": [["Ba", "4a", 0.1132, 0.1132, 0.1132], ["Pt", "4a", 0.4034, 0.4034, 0.4034], ["As", "4a", 0.8287, 0.8287, 0.8287]], "relaxed_in": "r²SCAN+rVV10", "starting_structure": "a calculated one from the Materials Project"}, "values": {"formation_energy_with_its_atom_put_in_its_element_eV": 3.4, "the_same_with_no_atom_moved_eV": 3.64, "element_as": "bcc Ba (space group Im-3m)", "change_of_net_moment_muB": 0.0}, "ground_state": {"method": "r²SCAN+rVV10", "program": "dft", "energy_above_hull_meV_per_atom": 0, "magnetic_order": "none"}, "notes_on_the_results": {"notes": ["Relaxing moves the nearest atoms: 4 As by 0.03 Å inwards on average; 7 Pt by 0.04 Å outwards on average.", "A learned potential (PET-OMat) gave DFT its first guess, and found no other low minimum by pushing the atoms around this vacancy.", "The remaining notes are on the crystal's structure and ground state.", "Only estimates put some other structures of this formula higher, so one may still be lower. They rest partly on a stored DFT result in the DFT code's r²SCAN, shifted by a fit to the scale of the DFT code's r²SCAN+rVV10, and partly on a structure that a learned potential relaxed, and DFT didn't."]}, "run_times": {"this_property": ["The learned potential PET-OMat, relaxations of a supercell with a vacancy (47 atoms, 1 defect position): 41 s on 16 vCPUs (AMD EPYC).", "r²SCAN+rVV10 relaxation in a fixed cell, 2 runs (3×3×3 k-mesh, 4 steps): 47 s (47 atoms) and 58 s (48 atoms) on 16 vCPUs (AMD EPYC).", "r²SCAN+rVV10 single point, 5 runs: from 12 s (12 atoms, 500 k-points) to 70 s (47 atoms, 3×3×3 k-mesh, spin-polarised) on 16 vCPUs (AMD EPYC), summing to 3.3 min.", "r²SCAN+rVV10 single point (12 atoms, 108 k-points): 15 s on 4 vCPUs (AMD EPYC).", "Together these used 93 vCPU-minutes.", "Its runs, timed or not, include those on the perfect crystal, but not any shared ones behind its element's energy."]}}